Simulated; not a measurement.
{"material": "amorphous Hf₇₁Al₁₆Ta₈Zr₅ oxide", "nominal_atomic_percent": {"Al": 5.41, "Hf": 23.99, "O": 66.22, "Ta": 2.7, "Zr": 1.69}, "how_its_cells_were_made": "The learned potential PET-MAD-S 1.6 cooled 6 melts of about 100 atoms (starting temperature 3900 to 4400 K) at 86 to 97 K/ps, with its pressure corrected to DFT's, to 45% of their starting temperature, and then to 300 K in a few ps. VASP, in r²SCAN+rVV10 without spin, then relaxed each glass's atoms and volume at 0 K. Springs kept the hot anions from pairing. So fast a quench leaves more disorder than a real glass has, and the composition may really crystallise or unmix.", "cell": "Number 6 of 6. One cell's values scatter about the glass's.", "atoms_in_the_cell": {"Al": 5, "Hf": 24, "O": 65, "Ta": 3, "Zr": 1}, "structure": {"method": "A learned potential's quench, last relaxed in r²SCAN+rVV10 by our DFT code.", "cubic_cell_side_angstrom": 10.665, "positions_angstrom": {"Al": [[1.86, 8.24, 3.88], [9.52, 0.57, 1.11], [10.6, 2.52, 9.84], [2.17, 7.11, 9.39], [0.43, 5.37, 7.57]], "Hf": [[7.3, 1.96, 10.14], [5.96, 9.18, 3.9], [1.18, 8.67, 6.52], [1.51, 9.99, 0.63], [2.68, 3.78, 9.48], [8.66, 1.22, 4.37], [8.45, 5.1, 9.67], [8.36, 3.77, 2.21], [4.99, 4.38, 0.65], [1.54, 0.52, 3.8], [2.31, 3.21, 1.8], [9.37, 8.77, 3.48], [5.41, 2.65, 4.14], [4.44, 0.54, 1.57], [3.85, 7.77, 1.14], [7.02, 6.74, 1.51], [5.58, 6.82, 8.84], [6.84, 9.54, 10.0], [8.73, 7.79, 7.14], [9.88, 10.46, 8.53], [8.57, 2.95, 7.02], [5.33, 3.95, 7.29], [6.67, 5.87, 5.01], [3.52, 6.0, 4.31]], "O": [[8.97, 1.73, 2.27], [1.65, 7.81, 0.36], [4.59, 9.26, 2.42], [6.5, 5.65, 10.36], [9.03, 3.16, 10.61], [6.66, 3.19, 0.97], [1.08, 0.1, 7.56], [3.4, 3.19, 7.55], [0.96, 4.61, 6.1], [2.11, 8.24, 8.13], [2.16, 4.52, 3.55], [7.72, 6.51, 8.34], [0.84, 2.39, 3.13], [7.32, 2.72, 3.79], [3.43, 9.85, 0.29], [3.75, 2.48, 0.14], [7.8, 10.16, 4.01], [8.48, 0.28, 10.41], [9.95, 9.65, 1.67], [5.15, 0.72, 3.54], [9.93, 9.41, 6.74], [9.87, 2.61, 5.46], [1.65, 9.47, 2.56], [2.82, 7.17, 2.83], [7.1, 3.39, 8.59], [8.53, 5.42, 1.03], [10.53, 6.96, 7.13], [10.31, 0.05, 4.09], [5.8, 8.13, 0.41], [6.47, 0.69, 8.81], [8.24, 9.3, 8.45], [5.36, 2.17, 6.12], [1.31, 2.47, 8.61], [3.84, 6.99, 9.88], [7.14, 5.27, 3.15], [0.03, 9.22, 9.89], [2.42, 7.15, 5.37], [9.42, 1.77, 8.53], [1.06, 3.45, 0.22], [5.76, 8.75, 8.49], [4.85, 4.5, 5.0], [4.35, 3.16, 2.49], [2.23, 9.71, 5.02], [2.03, 1.88, 5.34], [7.41, 8.1, 2.89], [4.68, 4.47, 9.22], [3.79, 0.45, 7.46], [6.14, 0.48, 0.59], [0.28, 0.95, 0.08], [9.97, 7.24, 2.22], [7.79, 1.21, 6.27], [5.04, 6.12, 1.79], [10.12, 6.31, 9.87], [7.99, 7.34, 5.37], [9.72, 4.36, 8.11], [8.23, 8.07, 0.18], [5.37, 5.96, 7.04], [2.46, 1.05, 1.95], [7.28, 4.28, 6.17], [9.82, 4.48, 3.49], [1.76, 5.49, 8.74], [0.21, 8.09, 4.56], [3.02, 4.84, 0.7], [5.24, 7.17, 4.37], [5.8, 9.48, 5.81]], "Ta": [[2.33, 1.52, 7.18], [0.55, 3.79, 4.47], [10.08, 7.72, 0.43]], "Zr": [[5.78, 0.31, 6.99]]}}, "density": {"method": "The volume that VASP's r²SCAN+rVV10 gave after the learned potential's quench.", "known_error": "It was 4% from the measured density (root mean square) in 45 oxide glasses and dense films.", "g_per_cm3": 8.34}, "thermal_conductivity": {"method": "Calculated by the harmonic theory of Allen and Feldman, in r²SCAN+rVV10 without spin, by our plane-wave PAW DFT code. That relaxed the cell's atoms again at its volume, to 0.003 eV/Å, and found its force constants by perturbation theory, at 500 eV and Γ. They were interpolated to 4×4×4 wavevectors, with the long-ranged forces of the Born charges. A mode's diffusivity sums its couplings to the others by the heat flux, and we gave that sum's delta function a Gaussian's standard deviation of 1.2 meV, which is four spacings of the lower half of the modes. The modes have Bose–Einstein statistics, and the structure is frozen at every temperature. Anharmonicity, the long free paths of sound waves, any electrons' heat and a film's interfaces are left out.", "known_error": "It usually reads low, and it failed its check on films. For about 55 bulk oxide glasses at room temperature, it gave a median 0.8 of the measured value, and 0.65 to 1.1 for eight in ten. About a quarter of those were measured as diffusivities, which we multiplied by our own heat capacities. For 19 oxide and nitride films the median was 0.8 too, but that range was 0.5 to 1.6, and it predicted the changes between one laboratory's films no better than assuming none. In–Zn and In–Ga–Zn oxides read 0.45 to 0.75, and no oxide of Hf or Zr could be checked. Other temperatures are nearly unchecked, and the cold values can be much lower still, as Si₃N₄'s was at 100 K.", "at_300_k_w_per_m_k": 0.793, "along_x_y_and_z_at_300_k_w_per_m_k": [0.781, 0.787, 0.809], "by_temperature_w_per_m_k": {"100 K": 0.377, "150 K": 0.523, "200 K": 0.64, "250 K": 0.728, "300 K": 0.793, "400 K": 0.876, "500 K": 0.924, "600 K": 0.953}}, "dielectric_response": {"method": "Perturbation theory in r²SCAN+rVV10 by our DFT code, on a shifted 2×2×2 mesh, with the ions' part from the harmonic modes at Γ. One soft mode can dominate that part in a cell.", "known_error": "These weren't themselves checked against measurements. In 356 oxide cells both constants were a median 2% above those of a method in VASP, whose static constant erred by about 25% against measured oxides. That one was 1.6 to 1.8 times too high for five of nine films with much La or Zr, and only 0.4 to 0.6 of the four highest measured constants, those of Nb₂O₅, SrTa₂O₆, LaLuO₃ and a bismuth borate.", "electronic_dielectric_constant": 4.11, "static_dielectric_constant": 18.6, "mean_born_charges_e": {"Al": 3.1, "Hf": 4.88, "O": -2.38, "Ta": 5.54, "Zr": 5.38}}, "run_times": ["r²SCAN+rVV10 relaxation, perturbation theory with a field and Allen–Feldman sums in our DFT code (98 atoms): 673 s on 16 vCPUs (AMD EPYC)."]}